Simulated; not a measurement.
{"material": "amorphous As₃₁Sb₂₆S₂₅Se₁₈", "nominal_atomic_percent": {"As": 31.0, "S": 25.0, "Sb": 26.0, "Se": 18.0}, "how_its_cells_were_made": "A learned potential (a NEP) cooled 6 melts of about 100 atoms (starting temperature 1200 K) at 0.7 K/ps, under 0.3 GPa, and another, PET-MAD, annealed them. VASP, in r²SCAN+rVV10 without spin, then relaxed each glass's atoms and volume at 0 K. The melts were cooled under a load, which was chosen to bring six trial glasses near their measured densities. So fast a quench leaves more disorder than a real glass has, and the composition may really crystallise or unmix.", "cell": "Number 3 of 6. One cell's values scatter about the glass's.", "atoms_in_the_cell": {"As": 30, "S": 25, "Sb": 26, "Se": 18}, "structure": {"method": "A learned potential's quench, last relaxed in r²SCAN+rVV10 by our DFT code.", "cubic_cell_side_angstrom": 13.943, "positions_angstrom": {"As": [[11.95, 11.14, 13.4], [1.82, 10.72, 4.26], [7.22, 5.72, 6.91], [3.87, 10.96, 2.91], [11.89, 2.15, 11.04], [5.13, 2.47, 4.0], [2.93, 11.83, 13.42], [2.05, 12.86, 5.18], [12.79, 5.77, 11.47], [1.03, 3.13, 10.06], [0.16, 1.19, 11.33], [2.12, 6.44, 10.16], [11.64, 12.72, 11.52], [8.88, 9.83, 0.32], [5.34, 11.35, 12.92], [0.35, 0.82, 3.52], [10.07, 4.95, 13.76], [12.64, 4.08, 9.66], [12.95, 0.67, 5.58], [10.5, 1.44, 13.19], [9.34, 13.34, 12.34], [1.12, 4.82, 11.86], [0.05, 12.58, 6.53], [13.84, 7.51, 10.05], [0.47, 9.15, 11.83], [0.4, 2.44, 6.79], [0.69, 12.57, 2.33], [3.1, 12.97, 1.68], [9.93, 12.08, 0.54], [0.95, 13.72, 8.54]], "S": [[12.11, 10.21, 8.85], [0.94, 12.1, 10.06], [8.89, 3.0, 13.42], [9.32, 3.99, 9.7], [0.94, 7.65, 13.46], [11.89, 7.7, 1.34], [4.61, 7.87, 7.86], [5.98, 5.07, 10.41], [9.32, 13.81, 3.74], [10.55, 7.1, 8.63], [11.36, 10.86, 3.33], [4.37, 11.7, 8.99], [3.26, 9.38, 1.39], [1.69, 5.56, 8.08], [11.16, 6.37, 4.92], [9.69, 1.93, 6.72], [2.54, 2.03, 6.45], [3.7, 5.31, 5.02], [3.99, 3.82, 12.98], [6.48, 1.41, 11.5], [13.07, 3.1, 0.81], [2.64, 9.38, 11.13], [13.81, 13.6, 0.29], [4.75, 6.06, 1.86], [13.58, 8.27, 6.46]], "Sb": [[10.03, 8.87, 2.61], [2.9, 4.64, 1.05], [6.93, 7.63, 8.85], [6.23, 9.31, 5.52], [3.59, 7.37, 3.6], [7.82, 1.05, 5.31], [4.92, 12.57, 6.17], [8.66, 1.72, 8.94], [12.3, 5.05, 3.21], [10.63, 8.95, 12.42], [8.45, 4.27, 3.61], [9.84, 4.95, 7.48], [10.25, 11.67, 9.49], [4.18, 5.45, 7.38], [12.09, 1.08, 1.82], [1.12, 1.81, 13.74], [5.21, 1.2, 13.64], [9.64, 11.73, 4.97], [6.36, 5.43, 12.8], [13.03, 5.91, 6.73], [4.97, 2.78, 10.13], [2.3, 10.41, 8.9], [0.13, 8.87, 1.52], [5.77, 9.16, 0.53], [3.61, 0.18, 8.22], [11.21, 8.88, 6.99]], "Se": [[6.41, 12.86, 0.5], [11.47, 0.88, 9.14], [1.04, 6.95, 3.09], [8.81, 10.06, 10.91], [3.15, 2.55, 2.62], [7.59, 7.1, 4.98], [8.75, 5.91, 1.64], [0.34, 4.25, 4.96], [5.33, 0.02, 3.89], [10.77, 2.92, 3.63], [7.42, 13.07, 7.0], [7.58, 10.71, 3.73], [6.83, 2.73, 2.26], [7.69, 9.78, 7.59], [8.91, 6.4, 12.26], [3.2, 0.05, 12.32], [6.27, 2.62, 7.9], [5.33, 7.77, 12.36]]}}, "density": {"method": "The volume that VASP's r²SCAN+rVV10 gave after the learned potential's quench.", "known_error": "It was about 4% under the measured density in 32 chalcogenide glasses and films.", "g_per_cm3": 4.68}, "thermal_conductivity": {"method": "Calculated by the harmonic theory of Allen and Feldman, in r²SCAN+rVV10 without spin, by our plane-wave PAW DFT code. That relaxed the cell's atoms again at its volume, to 0.003 eV/Å, and found its force constants by perturbation theory, at 300 eV and Γ. They were interpolated to 4×4×4 wavevectors, with the long-ranged forces of the Born charges. A mode's diffusivity sums its couplings to the others by the heat flux, and we gave that sum's delta function a Gaussian's standard deviation of 0.43 meV, which is four spacings of the lower half of the modes. The modes have Bose–Einstein statistics, and the structure is frozen at every temperature. Anharmonicity, the long free paths of sound waves, any electrons' heat and a film's interfaces are left out.", "known_error": "It usually reads low, and it failed its check on changes. For about 35 chalcogenide glasses and films at room temperature, it gave a median of about 0.75 of the measured value, and 0.6 to 1.15 for eight in ten. Most bulk selenides read about 0.7, as did Ge₂Sb₂Te₅, the best-measured film, while one laboratory's films and two Te-rich glasses mostly read high. It followed the changes among bulk Ge–Ga–Se glasses, but among like tellurides it did worse than assuming none. Other temperatures are unchecked, and many such glasses soften or crystallise below 600 K.", "at_300_k_w_per_m_k": 0.175, "along_x_y_and_z_at_300_k_w_per_m_k": [0.16, 0.205, 0.161], "by_temperature_w_per_m_k": {"100 K": 0.155, "150 K": 0.166, "200 K": 0.171, "250 K": 0.174, "300 K": 0.175, "400 K": 0.176, "500 K": 0.177, "600 K": 0.178}}, "dielectric_response": {"method": "Perturbation theory in r²SCAN+rVV10 by our DFT code, on one shifted k-point, with the ions' part from the harmonic modes at Γ. One soft mode can dominate that part in a cell.", "known_error": "These weren't checked against measurements, and defect levels in a quenched cell's gap can inflate them. In 99 chalcogenide cells the electronic constant was a median 6% above that of a method in VASP, and the static one 9%. In this cell, the program warned that the k-points may be too few for this response.", "electronic_dielectric_constant": 12.2, "static_dielectric_constant": 24.8, "mean_born_charges_e": {"As": 0.44, "S": -2.34, "Sb": 3.08, "Se": -1.94}}, "run_times": ["r²SCAN+rVV10 relaxation, perturbation theory with a field and Allen–Feldman sums in our DFT code (99 atoms): 745 s on 16 vCPUs (AMD EPYC)."]}